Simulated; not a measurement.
{"reaction": "AsF2 → AsF + F", "what": "Loss of F from arsenic difluoride as a radical, in the gas", "about": "Each species is calculated as one uncharged molecule in vacuum, in its lowest form found, whatever its form in a real solid, liquid or vapour. Molecules are chosen to fill series, and some have never been made.", "series": ["Loss of F from MF2 as a radical, in the gas", "Loss of X from AsX2 as a radical, in the gas", "Loss of F from AsFₙ as a radical, in the gas"], "method": {"program": "The DFT code, in Gaussian basis sets, with all electrons and scalar relativity (X2C).", "structures": "Shapes, conformers and spins were searched with the learned potential OrbMol-v2. The lowest few of each spin were then relaxed in PBE0-D3(BJ), which also gave the harmonic vibrations. That used x2c-TZVPPall on C and H, and the energies' basis on other atoms.", "energies": "Single points on those structures, each with a search for lower electronic states, in x2c-TZVPPall (quadruple zeta from K on) with added diffuse functions, and with no counterpoise correction. Open shells are unrestricted, and so is a singlet where that lowers it. Each species has the spin that is lowest in ωB97M-V, which is the main method. ωB97M(2) is a double hybrid.", "CCSD(T)": "On restricted Hartree–Fock orbitals, in x2c-TZVPPall, plus MP2's change on going to x2c-QZVPPall with added diffuse functions. Hf to Hg instead have cc-pwCVTZ-PP and cc-pwCVQZ-PP, with core potentials. The valence is correlated, with any shells just under it, and the rest is frozen. It isn't extrapolated to a complete basis.", "thermal_terms": "An ideal gas at 1 bar, of rigid rotors with PBE0-D3(BJ)'s unscaled harmonic vibrations. The entropy of modes under about 100 cm⁻¹ is damped by Grimme's formula. Only one conformer counts, so entropies and free energies of floppy molecules are rough. All the methods share these terms, and the spin–orbit shift.", "charges_and_bond_orders": "Intrinsic charges and spin populations come from the DFT code's own form of intrinsic atomic orbitals, and bond orders are Wiberg–Mayer indices in similar orbitals.", "spin_orbit_coupling": "Only degenerate radicals' first-order lowering is counted, from their PBE0 orbitals, or for a free atom from the DFT code's built-in PBE atom."}, "check_against_measurements": "On 36 measured main-group bond enthalpies (nearly all to H, halogens or alkyls, and none of them to Ga or In), ωB97M-V is off by a mean of 10 kJ/mol (3.1%), and passes the marks that were set beforehand. Its changes between like molecules are 18% off, and 40 of the 40 clear ones have the right sign. The other methods' mean errors are PBE0-D3(BJ) 4.7% on 39, r²SCAN-D4 5.4% on 39, ωB97M(2) 3.3%, CCSD(T) 3.3% on 38. Cases that the two ωB97M functionals were probably fitted to don't count for those.", "check_of_the_search": "Of 139 random reactions that were searched again, with 2.5 times the effort and other random starts, 0 of 263 species and 2 of 32 saddles came out over 4 kJ/mol lower. The largest fall in a barrier was 41 kJ/mol (13%). The reaction enthalpies moved by a mean of 0.1 kJ/mol (0.04%). That leaves out 1 whose repeat hadn't ended.", "products_less_reactants": {"enthalpy_at_298_K_kJ_per_mol": {"ωB97M-V": 445.9, "PBE0-D3(BJ)": 437.2, "r²SCAN-D4": 448.4, "ωB97M(2)": 445.0, "CCSD(T)": 434.1}, "agreement": "The 5 values agree on its sign. They span 14 kJ/mol, or 3% of ωB97M-V's.", "its_parts_kJ_per_mol": {"ωB97M-V electronic energy": 449.8, "spin–orbit shift": -2.5, "PBE0-D3(BJ) zero-point energy": -5.8, "heating to 298 K": 4.5}, "PBE0-D3(BJ)_entropy_at_298_K_J_per_mol_K": 119, "ωB97M-V_Gibbs_energy_at_1_bar_kJ_per_mol": {"298 K": 411, "500 K": 386, "700 K": 362}, "D3(BJ)_dispersion's_part_of_PBE0's_value_kJ_per_mol": 1.4}, "the_broken_bond_in_PBE0-D3(BJ)": {"ligand": "F", "distances_Å": {"As–F": 1.729}, "bond_order": 0.78, "relaxed_force_constant_N_per_m": 431, "ligand's_intrinsic_charge_e": -0.51, "ligand's_Bader_charge_e": -0.68, "electronic_energy_to_part_the_unrelaxed_fragments_kJ_per_mol": 441, "their_relaxation_afterwards_kJ_per_mol": {"the rest": 0, "the ligand": 0}}, "ceilings_on_the_rate": {"method": "A rough ceiling, as no path was searched: the equilibrium constant, times the rate at which the two products would rejoin if every collision of hard spheres 5 Å across did so, and at most kT/h. A barrier to rejoining, a change of spin or the need to line up makes the real rate lower, perhaps by powers of ten. It's the forward rate alone, in the high-pressure limit, so a small molecule at a reactor's pressure can be far slower, and a surface far faster. The rates aren't checked against measurements, and an error of 10 kJ/mol changes one 8-fold at 300 °C. The methods share their entropies, whose error can be tenfold too, and isn't in the spread.", "200 °C": {"log10_of_the_rate_per_s": {"ωB97M-V": -33.0, "PBE0-D3(BJ)": -32.0, "r²SCAN-D4": -33.3, "ωB97M(2)": -32.9, "CCSD(T)": -31.7}, "spread_across_methods_in_powers_of_ten": 1.6, "in_ωB97M-V": {"set_by": "the products' parting", "ΔH_kJ_per_mol": 447, "log10_of_the_prefactor_of_exp(−ΔH/RT)_per_s": 16.3}}, "300 °C": {"log10_of_the_rate_per_s": {"ωB97M-V": -24.4, "PBE0-D3(BJ)": -23.6, "r²SCAN-D4": -24.7, "ωB97M(2)": -24.3, "CCSD(T)": -23.3}, "spread_across_methods_in_powers_of_ten": 1.3, "in_ωB97M-V": {"set_by": "the products' parting", "ΔH_kJ_per_mol": 447, "log10_of_the_prefactor_of_exp(−ΔH/RT)_per_s": 16.3}}, "400 °C": {"log10_of_the_rate_per_s": {"ωB97M-V": -18.4, "PBE0-D3(BJ)": -17.7, "r²SCAN-D4": -18.6, "ωB97M(2)": -18.3, "CCSD(T)": -17.5}, "spread_across_methods_in_powers_of_ten": 1.1, "in_ωB97M-V": {"set_by": "the products' parting", "ΔH_kJ_per_mol": 448, "log10_of_the_prefactor_of_exp(−ΔH/RT)_per_s": 16.3}}}, "species": [{"species": "AsF2", "name": "arsenic difluoride", "formula": "AsF2", "spin": "doublet", "⟨S²⟩_in_ωB97M-V": 0.753, "starts_relaxed": {"by the learned potential": 8, "by DFT, until clearly higher": 3}, "in_PBE0-D3(BJ)": {"bonds_to_the_centre": [{"ligand": "F", "count": 2, "distances_Å": {"As–F": 1.729}, "bond_order": 0.78, "relaxed_force_constant_N_per_m": 431, "ligand's_intrinsic_charge_e": -0.51}], "angles_degrees": {"F–As–F": [97]}, "centre's_charge_e": {"intrinsic": 1.02, "Bader": 1.37}, "centre's_intrinsic_spin_population": 0.9, "dipole_moment_D": 2.23, "highest_filled_level_eV": -6.63, "orbital_gap_eV": 3.7, "zero_point_energy_kJ_per_mol": 9.9, "entropy_at_298_K_J_per_mol_K": 277, "strongest_harmonic_infrared_bands_[cm⁻¹,km/mol]": [[267, 7], [682, 130], [713, 85]], "atoms_Å": "As 0.000 0.000 0.000; F -0.456 -0.304 1.640; F 1.424 -0.980 0.004"}}, {"species": "AsF", "name": "arsenic monofluoride", "formula": "AsF", "spin": "triplet", "⟨S²⟩_in_ωB97M-V": 2.004, "spins_tried": ["singlet", "triplet"], "starts_relaxed": {"by the learned potential": 18, "by DFT, until clearly higher": 2}, "in_PBE0-D3(BJ)": {"bonds_to_the_centre": [{"ligand": "F", "count": 1, "distances_Å": {"As–F": 1.74}, "bond_order": 0.84, "relaxed_force_constant_N_per_m": 423, "ligand's_intrinsic_charge_e": -0.5}], "centre's_charge_e": {"intrinsic": 0.5, "Bader": 0.68}, "centre's_intrinsic_spin_population": 1.89, "dipole_moment_D": 1.67, "highest_filled_level_eV": -6.84, "orbital_gap_eV": 4.08, "zero_point_energy_kJ_per_mol": 4.1, "entropy_at_298_K_J_per_mol_K": 237, "strongest_harmonic_infrared_bands_[cm⁻¹,km/mol]": [[688, 100]], "atoms_Å": "As 0.000 0.000 0.000; F -1.618 -0.344 0.540"}}, {"species": "F", "name": "fluorine atom", "formula": "F", "smiles": "[F]", "spin": "doublet", "⟨S²⟩_in_ωB97M-V": 0.752}], "run_times": ["search over shapes, conformers and spins, with the learned potential OrbMol-v2, 2 runs (2 to 3 atoms): 11 to 18 s each on 4 vCPUs (AMD EPYC).", "PBE0-D3(BJ) relaxations and vibrations, in the DFT code, 3 runs (1 to 3 atoms): 4 to 49 s each on 4 vCPUs (AMD EPYC).", "single points in four functionals, with PBE0's charges and bond orders, in the DFT code, 3 runs (1 to 3 atoms): 3 to 28 s each on 4 vCPUs (AMD EPYC).", "CCSD(T) in a triple-zeta basis, and MP2 in a quadruple-zeta one, in the DFT code, 3 runs (1 to 3 atoms): 4 to 16 s each on 4 vCPUs (AMD EPYC).", "PBE0-D3(BJ) single points of the two unrelaxed fragments, in the DFT code (2 atoms): 8 s on 4 vCPUs (AMD EPYC)."]}